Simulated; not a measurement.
{"formula": "Ca2NiCu3", "space_group": "P6_3/mmc", "property": "electric field gradients and quadrupole couplings", "method": {"name": "r²SCAN", "program": "our DFT code", "known_error": "In our tests on 74 crystals, 83 quadrupole couplings of various elements lay typically 10% from the measured ones, and within 25% four times in five, though small ones can be far off."}, "notes": ["The gradients are for atoms at rest. Vzz is the tensor's principal value of largest size. A coupling is the size of eQVzz/h, for the isotope's tabulated quadrupole moment Q (Stone, IAEA, INDC(NDS)-0833, 2021).", "The gradient at Ni is less sure than the known error says. In our repeats of gradients over 0.3 × 10²¹ V/m² that passed our other checks, our DFT code's and VASP's sizes differed by over a quarter at 17 of 48 sites of Ni and 12 of 44 of Ir, against 4% of all others."], "caution": "Some of these results are doubtful; see the notes after them.", "values": {"sites": {"Ca": {"Vzz_1e21_V_per_m2": -0.24, "asymmetry": 0.0, "isotope": "43Ca", "quadrupole_coupling_size_MHz": 0.237, "highest_NQR_line_MHz": 0.051}, "Ni": {"Vzz_1e21_V_per_m2": -3.02, "asymmetry": 0.0, "isotope": "61Ni", "quadrupole_coupling_size_MHz": 11.8, "highest_NQR_line_MHz": 5.91}, "Cu": {"Vzz_1e21_V_per_m2": -3.16, "asymmetry": 0.96, "Vzz_axis": "at right angles to c", "isotope": "63Cu", "quadrupole_coupling_size_MHz": 16.8, "highest_NQR_line_MHz": 9.59}}}, "structure": {"cell": {"a": 5.17, "c": 8.571}, "sites": [["Ca", "4f", "1/3", "2/3", 0.0592], ["Ni", "2a", 0, 0, 0], ["Cu", "6h", 0.838, 0.676, 0.25]], "relaxed_in": "r²SCAN", "starting_structure": "a calculated one from the Alexandria database"}, "ground_state": {"method": "r²SCAN", "program": "our DFT code", "energy_above_hull_meV_per_atom": 36, "magnetic_order": "none"}, "notes_on_the_results": {"notes": ["By Löwdin's projections, Cu's d orbitals hold 9.75 electrons, and dxy + dx²−y² − (dxz + dyz)/2 − dz² is +0.01, with z along the axis of Vzz. These counts move charge from anions to cations, so they compare only between sites with like neighbours, and to about 0.03 electron. A positive imbalance makes Vzz more positive, but uneven p orbitals, which aren't counted, often outweigh it.", "At Ca and Ni, a coarser mesh of k-points may change the gradient by up to a quarter, or by 0.04 × 10²¹ V/m² where it is small.", "Where the asymmetry is near 1, Vzz's sign and axis say little."]}, "run_times": {"this_property": ["Our DFT code, r²SCAN single point with electric field gradients (12 atoms, 1,152 k-points): 13 s on 16 vCPUs (AMD EPYC).", "Our DFT code, r²SCAN single point with electric field gradients (12 atoms, 600 k-points): 26 s on 4 vCPUs (AMD EPYC).", "Our DFT code, r²SCAN single point (12 atoms, 600 k-points): 36 s on 4 vCPUs (AMD EPYC).", "Together these used 7.6 vCPU-minutes."]}}